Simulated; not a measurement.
{"material": "amorphous SiO₂/largely crystalline HfO₂ with an oxide layer of 50% Al and 50% Eu", "family": "dipole layers between amorphous silica and largely crystalline hafnia", "design": {"dopant": "Eu", "codopant": "Al", "share": 50}, "added_cations_1e14_per_cm2": {"Al": 3.63, "Eu": 3.63}, "method": "Learned potentials made this structure. NEP89 quenched the two films, and PET-MAD relaxed them, and then, with every mass set to 25 u, melted the middle of the stack at 5000 K, held it at 3200 K for 4.5 ps, cooled it to 1400 K in 9 ps and then to 100 K, and relaxed it. r²SCAN in VASP at 420 eV (PAW, Γ point, dipole correction) then relaxed it for up to 12 steps, towards 0.12 eV/Å. Atoms tagged 0 stayed where the potentials put them, and those tagged 2 moved as one body. A threshold shift is the vacuum step of a blank, which is the same stack with a layer of HfO₂, less this stack's. The learned potential is poor for open 4f shells, so it melted Y in place of Eu, and only the DFT relaxation tells the two apart. There Eu is trivalent, with its 4f electrons held in the core, so their levels are left out of the gap. Our DFT code has no PAW file of Eu, Gd or Yb with 4f in the core, so VASP calculated these cells. The undoped ones are our DFT code's.", "check_against_measurements": "This method missed its check: for six elements, differences between mean shifts were 0.32 V off, where 0.25 was allowed and predicting no change gives 0.44. That supports a large change's direction, and not its size. The other quantities are unchecked. Measured with Al alone, in other stacks: +40 mV for each 10¹⁴/cm² (Suarez-Segovia et al., IEEE Electron Device Letters), and +0.12 V for 0.56 nm of its oxide (Zheng et al., IEEE Transactions on Electron Devices, 2022). No measured shift was compared for Eu.", "limits": "There is no silicon channel, gate metal or fixed charge, and the layer was put at the interface by hand. The potentials have no explicit long-range electrostatics. PET-MAD's energies favour large dipoles more than r²SCAN's do, so it probably exaggerates differences between layers. The slab's free faces can set its gap. The melt's height is fixed by an assumed volume for each oxide, which the added thickness mostly repeats.", "note": "This is one small glass. Its step scatters from glass to glass by 0.6 to 1.2 V, depending on the layer, so only the mean of many is a prediction. A state's shares are of its weight inside VASP's PAW spheres, and another division would give other shares.", "zero_of_the_shifts": "The blank only adds HfO₂ to HfO₂, which should shift nothing, yet its vacuum step lies 0.26 ± 0.05 V from that of the stack with no layer, for an unknown cause. So the zero of these shifts is unsure by about that much, and those from the blank were mostly more negative than the measured ones. This layer's mean shift is negative from the blank and positive from the stack with no layer, so the calculation doesn't show which way it moves a threshold.", "threshold_shift_of_all_cells_V": {"mean": -0.202, "standard_error": 0.072, "cells": 128, "mean_from_the_stack_with_no_layer": 0.062}, "r2SCAN": {"vacuum_step_hafnia_less_silica_eV": -1.121, "slab_gap_eV": 4.113, "highest_filled_state_shares": {"O": 0.96, "Si": 0.0, "Hf": 0.02, "Eu": 0.0, "Al": 0.02}, "lowest_empty_state_shares": {"O": 0.15, "Si": 0.0, "Hf": 0.83, "Eu": 0.02, "Al": 0.0}, "threshold_shift_V": 0.237, "largest_force_left_eV_per_angstrom": 0.132, "dopants": {"Al": {"effective_coordination_number": 4.18, "oxygen_bond_angstrom": 1.791, "share_of_its_oxygens_on_Si": 0.23, "share_of_its_oxygens_on_Hf": 0.69}, "Eu": {"effective_coordination_number": 4.32, "oxygen_bond_angstrom": 2.231, "share_of_its_oxygens_on_Si": 0.56, "share_of_its_oxygens_on_Hf": 0.56}}, "Si_O_Si_bridges": 43, "oxygens_on_one_Si": 10, "O_O_bonds": 0}, "structure_from_the_learned_potentials": {"cell_angstrom": [10.5, 10.5, 29.0], "elements": "O Si O O O O Si O O O Si O O Si O O Si Si Si O O Si O O O Si Si O Si O O O Si O O Si Si O O Si O Si O Si O O O O Si Si O O Si O O Si O O Si O O O O O O O Si O O O Si O O O Hf O O O O O Hf O O Hf O O Hf O O O Hf O O O Hf O O O Hf O Hf O O O O O O O O O O O Hf O O Hf Hf Hf O O Hf O O Hf Hf Hf Hf Hf Hf Hf O O O Hf Hf Hf O O O O O O Hf O O O O Eu Eu O O O O Al Eu O Al Al Al O Eu O O O", "tags": "01001000101100110111010010110011010010011000100000010010000101110110111111221222111211221221211221211122211212222211212222212122211111112111121211111111111111111111", "positions_angstrom": [[7.891, 5.193, 6.454], [9.276, 1.843, 10.591], [6.822, 0.282, 8.184], [1.609, 0.13, 8.134], [2.103, 1.097, 10.276], [0.536, 1.276, 6.013], [8.693, 3.921, 7.118], [8.406, 7.182, 8.155], [3.807, 0.454, 12.145], [0.491, 7.145, 8.047], [8.812, 4.678, 10.239], [7.792, 1.781, 9.994], [2.058, 3.404, 5.504], [9.74, 7.282, 9.094], [9.66, 6.092, 10.245], [6.958, 8.861, 10.062], [4.563, 2.6, 8.392], [3.21, 4.492, 11.704], [1.128, 1.077, 15.947], [7.317, 4.888, 10.811], [5.439, 8.671, 7.887], [9.744, 9.388, 11.394], [3.94, 5.146, 5.365], [1.858, 6.798, 5.774], [2.992, 7.427, 10.245], [4.308, 0.776, 6.064], [5.926, 5.708, 11.058], [2.137, 5.443, 12.542], [6.03, 9.64, 9.038], [7.02, 7.79, 5.981], [6.119, 9.643, 12.418], [4.67, 10.444, 14.543], [7.302, 1.797, 8.45], [9.955, 8.698, 9.918], [4.41, 7.724, 5.619], [0.564, 7.515, 6.451], [6.956, 8.505, 11.644], [9.622, 7.086, 5.823], [4.414, 2.258, 5.315], [3.713, 0.884, 10.53], [9.538, 0.526, 11.498], [1.221, 1.483, 8.936], [6.127, 2.892, 8.49], [3.434, 6.524, 6.101], [4.804, 4.938, 11.95], [3.928, 3.719, 7.438], [5.436, 10.142, 5.706], [4.317, 1.161, 7.656], [8.194, 6.815, 6.575], [3.628, 3.622, 5.849], [8.135, 2.38, 7.166], [0.147, 8.512, 16.797], [0.884, 2.815, 6.433], [3.536, 6.479, 7.711], [10.186, 1.606, 9.291], [1.424, 10.497, 6.512], [8.848, 4.271, 8.679], [2.868, 0.084, 5.776], [5.616, 8.594, 6.27], [9.493, 3.406, 11.09], [0.703, 9.109, 6.194], [6.353, 7.043, 11.889], [2.955, 3.065, 12.406], [4.736, 10.268, 9.89], [10.112, 3.799, 6.345], [4.202, 2.331, 9.958], [3.626, 6.246, 9.353], [1.507, 2.741, 7.949], [5.254, 6.098, 9.635], [8.488, 8.635, 12.059], [4.663, 9.851, 13.044], [3.005, 4.85, 10.076], [8.538, 9.618, 17.583], [6.64, 3.561, 19.708], [10.181, 0.773, 22.155], [8.434, 10.156, 21.868], [5.273, 6.568, 17.748], [6.682, 9.834, 23.68], [8.432, 7.433, 21.676], [8.429, 2.183, 21.669], [0.286, 5.053, 18.373], [2.643, 1.062, 16.59], [6.724, 8.731, 19.419], [4.93, 8.687, 23.258], [9.954, 6.043, 19.959], [9.138, 3.884, 18.207], [1.43, 8.689, 23.261], [1.43, 4.91, 21.871], [5.068, 1.177, 18.088], [4.93, 10.157, 21.866], [8.43, 3.434, 23.255], [1.128, 7.485, 14.35], [8.431, 4.908, 21.869], [9.252, 3.894, 14.647], [8.426, 7.527, 19.572], [3.182, 2.142, 23.625], [3.185, 7.393, 23.633], [6.447, 7.55, 15.506], [6.681, 6.022, 22.16], [3.676, 8.887, 19.409], [3.555, 10.295, 17.891], [0.934, 10.415, 14.846], [4.928, 4.909, 21.87], [6.677, 7.394, 23.628], [6.68, 2.142, 23.623], [3.239, 6.483, 20.128], [4.188, 3.486, 15.273], [4.927, 7.434, 21.673], [3.574, 6.442, 15.721], [4.928, 2.183, 21.669], [10.177, 2.14, 23.628], [1.43, 10.158, 21.868], [3.18, 0.773, 22.154], [1.427, 7.436, 21.679], [1.548, 10.053, 18.738], [8.237, 2.49, 19.522], [8.432, 8.686, 23.259], [1.691, 7.213, 16.261], [3.179, 9.835, 23.681], [1.427, 2.185, 21.671], [4.929, 3.434, 23.255], [10.182, 9.833, 23.684], [10.178, 7.391, 23.637], [1.786, 8.073, 19.721], [10.18, 6.024, 22.163], [1.314, 1.662, 19.376], [1.429, 3.436, 23.257], [6.682, 0.771, 22.153], [3.179, 6.024, 22.162], [4.653, 8.334, 15.506], [10.01, 1.162, 19.99], [1.336, 3.542, 18.934], [6.779, 0.953, 20.03], [4.961, 2.548, 19.533], [5.052, 7.326, 19.583], [6.759, 10.419, 18.238], [6.68, 4.582, 23.683], [10.152, 8.668, 19.521], [5.333, 9.446, 17.112], [6.782, 6.3, 20.089], [0.77, 5.32, 16.351], [10.18, 4.581, 23.685], [4.474, 4.772, 16.661], [3.178, 4.582, 23.685], [2.95, 8.802, 16.58], [3.206, 1.214, 19.928], [0.14, 1.028, 17.259], [2.224, 7.562, 12.246], [0.699, 4.404, 14.33], [7.762, 1.663, 17.731], [6.521, 4.759, 16.403], [0.481, 9.045, 12.389], [3.953, 8.41, 13.354], [8.895, 8.341, 16.377], [3.364, 1.921, 14.227], [1.268, 2.437, 15.03], [10.337, 9.807, 18.059], [6.772, 6.454, 16.807], [0.129, 8.982, 14.218], [9.015, 8.69, 14.724], [8.172, 3.346, 16.315], [1.515, 6.778, 18.285], [4.104, 3.859, 18.355], [8.343, 6.942, 17.46]]}, "structure_after_r2SCAN": {"cell_angstrom": [10.5, 10.5, 29.0], "elements": "O Si O O O O Si O O O Si O O Si O O Si Si Si O O Si O O O Si Si O Si O O O Si O O Si Si O O Si O Si O Si O O O O Si Si O O Si O O Si O O Si O O O O O O O Si O O O Si O O O Hf O O O O O Hf O O Hf O O Hf O O O Hf O O O Hf O O O Hf O Hf O O O O O O O O O O O Hf O O Hf Hf Hf O O Hf O O Hf Hf Hf Hf Hf Hf Hf O O O Hf Hf Hf O O O O O O Hf O O O O Eu Eu O O O O Al Eu O Al Al Al O Eu O O O", "tags": "01001000101100110111010010110011010010011000100000010010000101110110111111221222111211221221211221211122211212222211212222212122211111112111121211111111111111111111", "positions_angstrom": [[7.891, 5.193, 6.454], [9.261, 1.872, 10.593], [6.822, 0.282, 8.184], [1.609, 0.13, 8.134], [2.138, 1.102, 10.268], [0.536, 1.276, 6.013], [8.693, 3.921, 7.118], [8.406, 7.182, 8.155], [3.974, 0.673, 12.129], [0.491, 7.145, 8.047], [8.848, 4.697, 10.237], [7.784, 1.83, 9.984], [2.058, 3.404, 5.504], [9.74, 7.282, 9.094], [9.709, 6.096, 10.232], [7.006, 8.889, 10.043], [4.563, 2.6, 8.392], [3.254, 4.774, 11.654], [1.413, 1.596, 15.806], [7.377, 4.964, 10.837], [5.439, 8.671, 7.887], [9.779, 9.439, 11.357], [3.94, 5.146, 5.365], [1.858, 6.798, 5.774], [3.23, 7.65, 10.146], [4.308, 0.776, 6.064], [6.005, 5.808, 11.036], [2.339, 5.908, 12.427], [6.03, 9.64, 9.038], [7.02, 7.79, 5.981], [6.338, 9.858, 12.331], [5.071, 10.904, 14.486], [7.302, 1.797, 8.45], [9.962, 8.719, 9.886], [4.41, 7.724, 5.619], [0.564, 7.515, 6.451], [7.054, 8.584, 11.639], [9.622, 7.086, 5.823], [4.414, 2.258, 5.315], [3.754, 0.945, 10.509], [9.42, 0.544, 11.493], [1.221, 1.483, 8.936], [6.127, 2.892, 8.49], [3.434, 6.524, 6.101], [4.876, 5.028, 11.903], [3.928, 3.719, 7.438], [5.436, 10.142, 5.706], [4.317, 1.161, 7.656], [8.194, 6.815, 6.575], [3.628, 3.622, 5.849], [8.135, 2.38, 7.166], [0.486, 9.107, 16.618], [0.884, 2.815, 6.433], [3.536, 6.479, 7.711], [10.194, 1.59, 9.315], [1.424, 10.497, 6.512], [8.848, 4.271, 8.679], [2.868, 0.084, 5.776], [5.616, 8.594, 6.27], [9.51, 3.423, 11.077], [0.703, 9.109, 6.194], [6.359, 7.16, 11.889], [2.821, 3.432, 12.411], [4.757, 10.305, 9.887], [10.112, 3.799, 6.345], [4.189, 2.405, 9.955], [3.74, 6.375, 9.318], [1.507, 2.741, 7.949], [5.363, 6.158, 9.589], [8.601, 8.574, 12.044], [4.954, 10.194, 13.059], [3.05, 5.033, 10.033], [8.876, 10.061, 17.56], [7.013, 4.146, 19.368], [10.554, 1.428, 21.903], [8.806, 10.812, 21.616], [5.603, 7.249, 17.438], [7.054, 10.49, 23.428], [8.805, 8.088, 21.424], [8.802, 2.838, 21.416], [0.536, 5.639, 18.139], [2.944, 1.571, 16.432], [7.06, 9.357, 19.302], [5.303, 9.342, 23.005], [10.253, 6.64, 19.728], [9.439, 4.432, 17.92], [1.803, 9.344, 23.008], [1.802, 5.565, 21.618], [5.434, 1.758, 17.869], [5.303, 10.813, 21.613], [8.803, 4.089, 23.002], [1.396, 8.038, 14.247], [8.804, 5.563, 21.616], [9.481, 4.418, 14.32], [8.788, 8.185, 19.336], [3.554, 2.797, 23.372], [3.558, 8.048, 23.381], [6.881, 8.095, 15.317], [7.053, 6.677, 21.907], [4.044, 9.51, 19.253], [3.918, 10.87, 17.737], [1.337, 10.991, 14.616], [5.301, 5.564, 21.617], [7.05, 8.049, 23.376], [7.052, 2.797, 23.37], [3.626, 7.104, 19.879], [4.594, 3.982, 15.092], [5.3, 8.089, 21.421], [3.836, 6.908, 15.592], [5.301, 2.838, 21.416], [10.55, 2.796, 23.375], [1.803, 10.814, 21.616], [3.553, 1.428, 21.901], [1.8, 8.091, 21.426], [1.918, 10.652, 18.565], [8.61, 3.076, 19.263], [8.805, 9.341, 23.007], [1.997, 7.758, 16.122], [3.552, 10.49, 23.428], [1.8, 2.841, 21.418], [5.302, 4.089, 23.002], [10.555, 10.488, 23.432], [10.551, 8.046, 23.384], [2.159, 8.669, 19.494], [10.553, 6.679, 21.91], [1.683, 2.278, 19.183], [1.802, 4.091, 23.004], [7.055, 1.426, 21.9], [3.552, 6.679, 21.909], [5.032, 8.727, 15.542], [10.377, 1.766, 19.764], [1.602, 4.123, 18.67], [7.127, 1.59, 19.816], [5.337, 3.144, 19.301], [5.423, 7.962, 19.348], [7.1, 10.995, 18.087], [7.052, 5.237, 23.43], [10.562, 9.246, 19.372], [5.692, 9.978, 17.014], [7.137, 6.931, 19.826], [0.994, 5.926, 16.162], [10.552, 5.236, 23.432], [4.823, 5.305, 16.448], [3.551, 5.237, 23.432], [3.302, 9.298, 16.513], [3.581, 1.84, 19.69], [0.416, 1.515, 17.08], [2.532, 8.043, 12.165], [0.98, 4.922, 14.116], [8.171, 2.13, 17.531], [6.844, 5.317, 16.23], [0.626, 9.353, 12.246], [4.251, 8.78, 13.46], [9.225, 8.926, 16.209], [3.646, 2.336, 14.179], [1.529, 3.012, 15.025], [10.694, 10.371, 17.925], [7.172, 6.985, 16.618], [0.454, 9.557, 14.086], [9.326, 9.456, 14.597], [8.42, 3.793, 16.005], [1.818, 7.324, 18.114], [4.44, 4.44, 18.143], [8.735, 7.475, 17.264]]}, "run_times": ["melt and quench of 2 cells with the learned potential PET-MAD, 64 runs (164 atoms): 2,429 to 6,359 s each on 4 vCPUs (AMD EPYC, Intel Xeon).", "r²SCAN relaxation in VASP, 128 runs (164 atoms): 1,006 to 4,947 s each on 16 vCPUs (AMD EPYC, Intel Xeon).", "HSE06 single point in VASP, 4 runs (164 atoms): 1,212 to 1,855 s each on 16 vCPUs (AMD EPYC)."]}